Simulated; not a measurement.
{"formula": "Mg3ScS4", "space_group": "Cmmm", "property": "magnetic ground state among collinear orders", "method": {"name": "r²SCAN", "program": "dft", "known_error": "On metals with no moment on V to Ni or in an f shell in our tests, it told rightly whether a magnet has a net moment or is an antiferromagnet in 4 of 7, gave moments to 7 of 18 that have no magnetic order, and made weak magnets' moments several times too large. Its competing phases and elements may have used any of our builds. Put on one zero, their energies agreed within 0.13 meV per atom in nine of ten, but about one magnetic run in fifty ended in another state."}, "notes": ["The moments are spins alone, and a site's is that within a sphere whose radius is about 0.4 of its atom's shortest bond."], "caution": "Some of these results are doubtful; see the notes after them.", "values": {"magnetic_order": "antiferromagnetic", "kind_of_order_is_decided_in_this_method": true, "net_moment_μB_per_formula_unit": 0.0, "site_moments_μB": {"Sc": [0.42, -0.42]}, "list_of_orders": [{"order": "parallel spins (0.2 μB on Sc)", "energy_meV_per_magnetic_atom": 0}, {"order": "the ground state's order (spins opposed in half of the Sc–Sc pairs at 3.64 Å and none at 6.42 Å)", "energy_meV_per_magnetic_atom": 0.3}, {"order": "spins opposed in none of the Sc–Sc pairs at 3.64 Å and all at 6.42 Å (0.2 μB on Sc)", "energy_meV_per_magnetic_atom": 4.1}, {"order": "spins opposed in none of the Sc–Sc pairs at 3.64 Å and half at 6.42 Å (0.3 μB on Sc)", "energy_meV_per_magnetic_atom": 7.9}]}, "structure": {"cell": {"a": 7.451, "b": 10.471, "c": 7.304}, "sites": [["Mg", "4e", 0.25, 0.25, 0], ["Mg", "4f", 0.25, 0.25, 0.5], ["Mg", "4k", 0, 0, 0.2536], ["Sc", "4l", 0, 0.5, 0.236], ["S", "4g", 0.2396, 0, 0], ["S", "4h", 0.2479, 0, 0.5], ["S", "8n", 0, 0.2486, 0.2496]], "relaxed_in": "r²SCAN", "starting_structure": "a calculated one from the Alexandria database"}, "ground_state": {"method": "r²SCAN", "program": "dft", "energy_above_hull_meV_per_atom": 84}, "notes_on_the_results": {"notes": ["By their coarse meshes of k-points, the list's energies can be several meV off.", "The crystal's relaxation began in space group Cmmm with 8 atoms in the primitive cell, and didn't keep that symmetry.", "Spins are parallel out to 3.45 Å, and opposed in all of the Sc–Sc pairs at 3.86 Å. The spins form (001) layers 3.5 to 3.9 Å apart, two up and two down. DFT often gives a metal weak moments that the real one lacks, so this one's may not be real.", "This is the lowest state found from eight collinear starts. The list's distances and energies, per Sc, are from rougher runs with fewer k-points, on the structure relaxed from parallel spins. With the two compared states relaxed and with the full k-points, this state lies 10.5 meV per Sc below parallel spins. The list leaves out the state without moments, which lies at +14.3.", "This order ends lower than in the list, after a relaxation that shifts atoms by up to 0.10 Å.", "The ground state's Fermi level lies about 1.0 eV above a gap of about 2.5 eV, with 4 electrons between them for every 32 atoms."]}}